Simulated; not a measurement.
{"series": "The Al adatom on Al3Ta (D022)", "what_changes": "the face", "about": "These values are gathered from the members' own records, and the series may have further members that aren't given here. A pair of members is compared in the methods that have both. The methods disagree on it if two put it in opposite orders, each by more than any stated margin, and it's otherwise too close to tell if one is within that margin. Signs are counted likewise. A percentage is null where the mean size is within the margin. Agreement between methods doesn't show that they're right.", "quantities": [{"quantity": "its migration barrier in the easiest direction, in eV", "methods_and_checks": ["Plane-wave DFT, on the structures of each member's meta-GGA, which began from a learned potential's search. PBEsol and RPBE are single points. A migration barrier is the highest saddle of the lowest route found on which the defect advances without end, over the lowest form that has the same atoms, which needn't lie on that route. The faces are bare and relaxed, and are ideal cuts unless a note says otherwise. A plane's energy here is the mean of an ideal cut's two sides, so a single face of another plane can be lower. This method missed its lab check. The main method differed from 11 measured barriers of a metal's own adatom, on faces of Al, Cu, Ir, Rh and W, by 22% on average (9 too high), and gave no value for 1 more. Our limit for passing is 20%. Vacancies, formation energies and compounds' faces are unchecked."], "members": [{"member": "(001)"}, {"member": "(101)", "note": "Its cell has 88 sites. In r²SCAN the Al adatom on (101) forms for under 0.15 eV, so in equilibrium this face wouldn't stay as it was cut.", "r²SCAN": 0.84, "PBEsol": 0.82, "RPBE": 0.75}, {"member": "(112)", "note": "Its cell has 80 sites. The search found other magnetic states, lower by up to 0.21 eV in r²SCAN and 0.11 eV in RPBE. Their energies are used, but their structures weren't relaxed again. r²SCAN tends to overstate metals' magnetism.", "r²SCAN": 0.16, "PBEsol": 0.19, "RPBE": 0.14}]}]}